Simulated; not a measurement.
{"formula": "AlAsO4", "space_group": "P3_121", "property": "point defect", "of": {"defect": "As on Al's site"}, "method": {"name": "r²SCAN supercell at one k-point, searched from several starting structures in PBEsol, relaxed in VASP, given its energies by single points in our DFT code, corrected for its size, and set against HSE06's band edges", "program": "VASP 6.6.1 for the supercells' structures, with our DFT code for their energies, our DFT code for the band edges and the permittivity, and pydefect 0.10.1 for the correction", "known_error": "This sort of defect wasn't checked systematically, but donors' levels deeper than 0.1 eV were 0.4 eV from measured ones on average, and anion vacancies' 0.6 eV; formation energies were 0.5 eV off for Schottky and Frenkel pairs, nearly all in halides, and a like calculation of neutral oxygen vacancies was 0.8 eV off. All those tests but the oxygen vacancies' had VASP's energies for the supercells, and not our DFT code's. The cells weren't relaxed again in our DFT code, which would usually change the energies only slightly. A capture's relaxation and emission peak are more sensitive to that."}, "notes": ["Charges from +2 to 0 were calculated, in a supercell of 72 atoms whose images lie 10.1 Å apart. There, at one k-point, VASP relaxed nine defect structures with PBEsol, and then, with r²SCAN, the best at each charge that the defect held. A relaxation stops, often at its first step in the second functional, once it is predicted to gain under 4 meV more in the first or 8 meV in the second, and that gain is counted. One that runs out of steps may have up to 50 meV left. The size correction (after Kumagai and Oba) uses a static permittivity of 4.9 to 5.0 by axis.", "The remaining notes are on the crystal's structure and ground state.", "The gap in r²SCAN is typically 20 to 30% too narrow, by our tests."], "caution": "Some of these results are doubtful; see the notes after them.", "values": {"host_band_gap_eV": 6.28, "stable_charges": [2, 0], "further_charges_may_be_stable": true, "transition_levels": [{"charges": "+2/0", "above_valence_band_eV": 2.58, "below_conduction_band_eV": 3.7}], "formation_energy_with_fermi_level_at_valence_band_top_eV": {"+2": -4.03, "+1": -1.41, "0": 1.12}, "formation_energy_with_fermi_level_in_mid_gap_eV": 1.12, "growth_for_these_energies": {"favours_the_defect": "most", "chemical_potentials_from_elements_at_0_K_eV": {"As": -1.51, "Al": -7.13}, "in_equilibrium_with": ["solid AsO₂ from the Materials Project"]}, "opposite_growth": {"chemical_potentials_from_elements_at_0_K_eV": {"As": -2.03, "Al": -6.62}, "in_equilibrium_with": ["O₂ gas at 1000 K and 1 bar", "solid Al₂O₃ from the Materials Project"], "adds_to_formation_energy_eV": 1.03}, "capture_of_a_carrier": {"charge_before": 2, "captures": "electron", "zero_phonon_line_eV": 3.66, "relaxation_energy_eV": 1.46, "mean_phonon_energy_meV": 68, "huang_rhys_factor": 21.4, "classical_barrier_to_nonradiative_capture_eV": 0.83, "emission_peak_if_radiative_eV": 2.2, "emission_width_at_300_K_eV": 0.8}}, "structure": {"cell": {"a": 5.035, "c": 11.265}, "sites": [["Al", "3a", 0.4576, 0, "1/3"], ["As", "3b", 0.4557, 0, "5/6"], ["O", "6c", 0.1087, 0.7019, 0.2809], ["O", "6c", 0.1178, 0.7138, 0.7866]], "relaxed_in": "r²SCAN", "starting_structure": "a measured one from the Crystallography Open Database"}, "ground_state": {"method": "r²SCAN", "program": "our DFT code", "energy_above_hull_meV_per_atom": 0, "magnetic_order": "none"}, "notes_on_the_results": {"notes": ["Aligned by the mean electrostatic potential, HSE06's valence-band top lies 0.87 eV below r²SCAN's, and its conduction-band bottom 0.40 eV above r²SCAN's, whose gap is 5.01 eV with the supercell's settings. Unless it is said below, a deep level stays put while those edges move, so its depth changes by that edge's shift.", "The formation energies and levels are from single points in our DFT code with r²SCAN, at the same k-point, on the structures that VASP relaxed: the perfect cell's and the defect's at charges of +2, +1 and 0. The elements' energies are our DFT code's too, as the chemical potentials are. The structures, the spins, the orbitals that decide which states count and the relaxation that follows a capture are VASP's. So are r²SCAN's own gap and band edges above, and the energy by which the perfect crystal traps a carrier, which therefore compares only roughly with the energies here.", "The level (+2/0) takes more than one electron at once, but there the charge +1 lies 0.04 eV higher, so near that a negative U isn't shown.", "At a charge of +2, it has 4 O at 1.70 Å, where Al had 4 O at 1.75 Å. At a charge of 0, it has 4 O at 1.85 to 2.00 Å, where Al had 4 O at 1.75 Å, and lies 0.5 Å off the site, and 2 O atoms have moved 0.7 Å off their sites.", "At a charge of +2 the defect can capture an electron from the conduction-band bottom, which frees 3.66 eV. The atoms then move, by 4.7 amu^½ Å in mass-weighted distance, and give 1.46 eV to phonons, so the emission peaks at 2.20 eV. Of that relaxation, 0.33 eV is the correction for the cell's size, mostly for the ions' polarisation beyond it. The motion and its forces are only those within the cell. By the forces that set off that motion, the phonons' mean energy is 68 meV, and so the Huang–Rhys factor is 21. That makes the band 0.74 eV wide at half its height in the cold, and 0.80 eV at 300 K. The two states' parabolas cross 0.83 eV up, which is the classical barrier to capture without light. Any error in HSE06's gap passes into these energies. This capture is at the level (+2/+1), 2.62 eV above the valence-band top and 3.66 eV below the conduction-band bottom. That isn't among the levels above, since the state at a charge of +1 misses being stable by 0.04 eV where it comes nearest. In that state, with one unpaired electron and 81% of the atoms' spin on two O and one As, it has 4 O at 1.78 to 1.87 Å, where Al had 4 O at 1.75 Å, and lies 0.3 Å off the site. Stiff modes rule the phonons' mean energy, so the Huang–Rhys factor is a lower bound. The electron is taken from its band's edge, though by this method it first traps itself in this crystal, by 0.63 eV, which would lower the zero-phonon line by as much. In our tests in GaN, this method's emission peaks were 0.15 to 0.9 eV too low.", "No run was made at a negative charge, since the search stops where PBEsol shows no level of the defect's own for more electrons, so such a state isn't ruled out.", "O₂ is taken as no richer than at 1000 K and 1 bar, and all else is at 0 K. With the Fermi level less than 2.02 eV above the valence-band top its energy is below zero, so it would form until it had pushed the Fermi level back.", "The size correction reaches 1.5 eV, so the energy at a charge of +2 is less sure. Only the nearest neighbours are listed, so longer bonds may be left out. HSE06 often makes so wide a gap too narrow, by a few tenths of an eV or, in the widest, by over 2 eV, so levels may lie further from one edge or both than is given, and one just inside the true gap may be missed. The edges' error also passes into the formation energies of charged states, and of those with a shallow or localised carrier."]}, "run_times": {"this_property": ["Our DFT code, r²SCAN single point, 5 runs: from 6 s (18 atoms, 50 k-points) to 2.7 min (72 atoms, 1 k-point, spin-polarised, charged cell) on 4 vCPUs (Intel Xeon), summing to 5.8 min.", "Our DFT code, HSE06 single point with band energies (18 atoms, 36 k-points, bands at 1 k-point): 31 s on 16 vCPUs (Intel Xeon).", "Our DFT code, r²SCAN single point with band energies (18 atoms, 72 k-points, bands at 4 k-points): 9 s on 4 vCPUs (Intel Xeon).", "Our DFT code, r²SCAN DFPT Γ-point phonons, permittivity and Born charges with their ground state (18 atoms, 50 k-points, 72-point k-mesh for the field's response in a reduced basis): 7.9 min on 16 vCPUs (Intel Xeon).", "pydefect, finite-size charge corrections, 8 runs: 2 to 4 s each on 4 vCPUs, summing to 24 s.", "Its runs, timed or not, include those on the perfect crystal, and any on an element, but not those behind its hull of competing phases."]}}